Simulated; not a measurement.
{"material": "amorphous Si₀.₇Zr₀.₃O₂ on Ge", "family": "amorphous insulators on silicon, germanium and other cubic channels", "design": {"channel": "Ge", "host": "Si", "guest": "Zr", "share": 0.3, "nitrogen": 0}, "what": "one periodic stack of amorphous Si₀.₇Zr₀.₃O₂ and Ge(001), with two interfaces", "formula": "Zr13Ge88O104Si31", "method": "A stack is periodic, with two abrupt interfaces on Ge(001), and has no native oxide, interlayer, hydrogen or fixed charge. The insulator has just enough extra anions to take the electrons of the faces' cut bonds. The insulator was melted and quenched between the faces by the learned potential PET-MAD, with every mass set to 25 u, under restraints that keep the channel whole, its back bonds free of anions, the anions apart and the film unpolarised. Then r²SCAN relaxed it for up to about eight steps at one k-point, with the channel's inner planes held, and lined up the two sides by the potentials at their atoms. The insulator's edges are medians over 6 cells of the glass alone, which PET-MAD quenched and r²SCAN relaxed. They are from PBE0 with 1/ε∞ of exact exchange, in one snapshot of PET-MAD's zero-point and 300 K vibrations. The channel's edges are HSE06's at r²SCAN's lattice, with the valence edge raised as spin–orbit coupling raises r²SCAN's. The code is our DFT code, but for the channel's lattice and spin–orbit shift and the glass's ε∞, which are VASP's.", "check_against_measurements": {"summary": "This method failed its check, against internal photoemission from one group on 12 channels and photoemission from seven groups on silicon. Between channels, a change in the insulator's conduction edge over the channel's valence edge was 0.68 eV off (root mean square), where 0.5 was allowed and predicting no change gives 0.70. A change of insulator was 0.69 eV off for electrons, against 0.64, and 0.87 for holes, against 0.92. Without silica, both were about twice as far off as predicting no change. Against internal photoemission, the conduction edges of insulators other than silica lay 0.5 eV too low on silicon, on average, and 0.5 eV too high on germanium. Barriers for holes were 0.7 eV too high on average, and Al₂O₃'s and HfO₂'s on silicon 0.9 to 2.3 eV too high. Nine of the alloy channels weren't compared, SiGe among them. The channel's gap, which the barrier for electrons subtracts, is unchecked, as are the density, the permittivity and the bonds.", "properties": {}}, "caveats": ["The potential feels no long-range field, and it sets where the ions near the interface end up, and so the interface's dipole. Melting eight pairs again in r²SCAN moved their mean barriers by up to 0.7 eV, and the standard errors leave that out.", "A stack has a gap if r²SCAN gives it over 0.3 eV at its one k-point. The others are averaged in, and the mean is unsound if they are the majority.", "By our own rule, a cell is partly crystallised if its cations' strongest Bragg peak is over half a perfect crystal's. Glassy ones have 0.15 to 0.4 of it, and some lie between.", "The hybrid's gaps of these glasses can miss those of real films by about 2 eV either way. Silica's is 9.9 eV against a measured 8.9 (Afanas'ev and Stesmans, 2000)."], "this_stack": {"electron_barrier_ev": 3.18, "hole_barrier_ev": 4.392, "r2scan_gap_at_one_k_point_ev": 0.806}, "mean_of_all_stacks": {"electron_barrier_ev": 3.695, "hole_barrier_ev": 3.878, "percent_with_a_gap": 90.0}, "partly_crystallised": false, "strongest_bragg_peak_of_the_cations": 0.194, "mean_atom_of_the_channel_faces": {"bonds_to_insulator_anions": 2.125, "bonds_to_insulator_cations": 0.0, "bonds_along_the_face": 0.0, "share_with_under_four_bonds": 0.0}, "largest_force_left_ev_angstrom": 0.109, "quench_ps": 13.8, "structure_from_learned_potential": {"lattice_angstrom": [[11.361, 0.0, 0.0], [0.0, 11.361, 0.0], [0.0, 0.0, 33.07]], "sites_fractional": [["Ge", 0.0294, 0.0196, 0.4267], ["Ge", 0.2329, 0.2242, 0.4293], ["Ge", 0.9987, 0.5012, 0.4373], ["Ge", 0.2706, 0.7655, 0.4257], ["Ge", 0.5232, 0.0006, 0.4322], ["Ge", 0.7194, 0.24, 0.4315], ["Ge", 0.5217, 0.5308, 0.4256], ["Ge", 0.7246, 0.7408, 0.4284], ["Ge", 0.1241, 0.378, 0.3906], ["Ge", 0.3795, 0.116, 0.3896], ["Ge", 0.1287, 0.8774, 0.3842], ["Ge", 0.374, 0.6238, 0.3832], ["Ge", 0.6259, 0.3807, 0.3857], ["Ge", 0.8754, 0.1338, 0.3907], ["Ge", 0.6265, 0.878, 0.3834], ["Ge", 0.8723, 0.6205, 0.3912], ["Ge", 0.0005, 0.2544, 0.3459], ["Ge", 0.2555, 0.0012, 0.3432], ["Ge", 0.9968, 0.7468, 0.346], ["Ge", 0.2469, 0.4959, 0.3442], ["Ge", 0.497, 0.25, 0.3456], ["Ge", 0.7563, 0.0051, 0.3448], ["Ge", 0.5001, 0.7518, 0.3426], ["Ge", 0.7533, 0.5019, 0.344], ["Ge", 0.125, 0.125, 0.3006], ["Ge", 0.375, 0.375, 0.3006], ["Ge", 0.125, 0.625, 0.3006], ["Ge", 0.375, 0.875, 0.3006], ["Ge", 0.625, 0.125, 0.3006], ["Ge", 0.875, 0.375, 0.3006], ["Ge", 0.625, 0.625, 0.3006], ["Ge", 0.875, 0.875, 0.3006], ["Ge", 0.0, 0.0, 0.2577], ["Ge", 0.25, 0.25, 0.2577], ["Ge", 0.0, 0.5, 0.2577], ["Ge", 0.25, 0.75, 0.2577], ["Ge", 0.5, 0.0, 0.2577], ["Ge", 0.75, 0.25, 0.2577], ["Ge", 0.5, 0.5, 0.2577], ["Ge", 0.75, 0.75, 0.2577], ["Ge", 0.125, 0.375, 0.2147], ["Ge", 0.375, 0.125, 0.2147], ["Ge", 0.125, 0.875, 0.2147], ["Ge", 0.375, 0.625, 0.2147], ["Ge", 0.625, 0.375, 0.2147], ["Ge", 0.875, 0.125, 0.2147], ["Ge", 0.625, 0.875, 0.2147], ["Ge", 0.875, 0.625, 0.2147], ["Ge", 0.0, 0.25, 0.1718], ["Ge", 0.25, 0.0, 0.1718], ["Ge", 0.0, 0.75, 0.1718], ["Ge", 0.25, 0.5, 0.1718], ["Ge", 0.5, 0.25, 0.1718], ["Ge", 0.75, 0.0, 0.1718], ["Ge", 0.5, 0.75, 0.1718], ["Ge", 0.75, 0.5, 0.1718], ["Ge", 0.125, 0.125, 0.1288], ["Ge", 0.375, 0.375, 0.1288], ["Ge", 0.125, 0.625, 0.1288], ["Ge", 0.375, 0.875, 0.1288], ["Ge", 0.625, 0.125, 0.1288], ["Ge", 0.875, 0.375, 0.1288], ["Ge", 0.625, 0.625, 0.1288], ["Ge", 0.875, 0.875, 0.1288], ["Ge", 0.0004, 0.9963, 0.0832], ["Ge", 0.2629, 0.2408, 0.0871], ["Ge", 0.0067, 0.4921, 0.0877], ["Ge", 0.2508, 0.7498, 0.085], ["Ge", 0.5015, 0.9955, 0.086], ["Ge", 0.7546, 0.2518, 0.0862], ["Ge", 0.4998, 0.5009, 0.082], ["Ge", 0.7481, 0.7527, 0.0855], ["Ge", 0.1411, 0.3691, 0.0475], ["Ge", 0.3668, 0.1029, 0.042], ["Ge", 0.1304, 0.8694, 0.0393], ["Ge", 0.3709, 0.6326, 0.038], ["Ge", 0.6335, 0.3712, 0.0415], ["Ge", 0.8796, 0.1327, 0.0421], ["Ge", 0.6239, 0.8764, 0.0407], ["Ge", 0.8752, 0.6156, 0.0494], ["Ge", 0.0398, 0.2331, 0.0035], ["Ge", 0.2337, 0.9948, 0.9889], ["Ge", 0.014, 0.71, 0.0047], ["Ge", 0.2327, 0.5035, 0.9971], ["Ge", 0.5208, 0.2159, 0.0081], ["Ge", 0.7339, 0.0283, 0.0015], ["Ge", 0.4662, 0.79, 0.9968], ["Ge", 0.7585, 0.509, 0.0001], ["O", 0.6718, 0.2385, 0.6805], ["O", 0.0905, 0.4261, 0.8106], ["O", 0.5511, 0.6676, 0.6876], ["O", 0.2308, 0.4895, 0.4876], ["Si", 0.9921, 0.0838, 0.7683], ["Si", 0.172, 0.6163, 0.4954], ["O", 0.096, 0.6378, 0.7307], ["O", 0.2099, 0.7878, 0.6014], ["O", 0.8221, 0.0588, 0.5914], ["O", 0.7827, 0.5637, 0.5091], ["O", 0.467, 0.2618, 0.7627], ["Zr", 0.7541, 0.7108, 0.541], ["O", 0.257, 0.7935, 0.8055], ["Si", 0.8831, 0.8855, 0.4952], ["O", 0.4975, 0.2343, 0.8417], ["O", 0.7377, 0.4017, 0.572], ["Si", 0.8535, 0.858, 0.9382], ["O", 0.708, 0.8675, 0.5695], ["O", 0.0802, 0.5624, 0.977], ["Si", 0.8493, 0.4333, 0.7621], ["O", 0.3881, 0.0283, 0.893], ["O", 0.1995, 0.9647, 0.9371], ["O", 0.7299, 0.7894, 0.9314], ["O", 0.3696, 0.9038, 0.9853], ["O", 0.6681, 0.6684, 0.756], ["O", 0.7677, 0.8174, 0.4742], ["Si", 0.5288, 0.3741, 0.8578], ["O", 0.7042, 0.7493, 0.8261], ["Si", 0.5425, 0.6381, 0.7355], ["Si", 0.1055, 0.9428, 0.704], ["Si", 0.2164, 0.7256, 0.8469], ["Si", 0.7341, 0.9487, 0.607], ["O", 0.7436, 0.6256, 0.5922], ["O", 0.7173, 0.3008, 0.4798], ["O", 0.622, 0.0999, 0.7915], ["Zr", 0.7131, 0.5764, 0.8475], ["O", 0.2891, 0.3427, 0.8368], ["O", 0.1737, 0.0049, 0.5836], ["Zr", 0.3692, 0.3852, 0.7336], ["O", 0.7948, 0.8827, 0.6456], ["Si", 0.7394, 0.0174, 0.7872], ["Si", 0.7362, 0.7747, 0.7776], ["O", 0.3879, 0.8571, 0.441], ["O", 0.2061, 0.0204, 0.8553], ["O", 0.5323, 0.4951, 0.7386], ["O", 0.6281, 0.1294, 0.9812], ["O", 0.4737, 0.3779, 0.903], ["O", 0.1362, 0.1242, 0.9874], ["O", 0.8591, 0.4975, 0.8066], ["O", 0.0783, 0.456, 0.6631], ["O", 0.254, 0.5862, 0.8487], ["O", 0.8223, 0.981, 0.9607], ["O", 0.9118, 0.797, 0.5309], ["Si", 0.0897, 0.335, 0.7725], ["Zr", 0.8156, 0.3944, 0.5168], ["O", 0.9511, 0.4073, 0.4747], ["Si", 0.2274, 0.6619, 0.5806], ["Zr", 0.3829, 0.3037, 0.5873], ["Si", 0.3208, 0.4772, 0.8232], ["O", 0.2887, 0.4595, 0.9494], ["O", 0.0243, 0.4825, 0.9013], ["O", 0.6932, 0.4685, 0.6497], ["Si", 0.6338, 0.6866, 0.938], ["Si", 0.3128, 0.0205, 0.5719], ["Si", 0.6837, 0.4983, 0.6023], ["O", 0.6648, 0.4036, 0.8534], ["Si", 0.4916, 0.9978, 0.6446], ["O", 0.4686, 0.1133, 0.6721], ["O", 0.1314, 0.1185, 0.45], ["O", 0.8575, 0.4905, 0.9583], ["O", 0.3904, 0.9833, 0.6109], ["O", 0.2663, 0.7196, 0.4802], ["Si", 0.922, 0.8252, 0.6542], ["Zr", 0.0096, 0.5423, 0.8457], ["O", 0.4331, 0.7053, 0.7549], ["O", 0.3119, 0.2811, 0.471], ["O", 0.3338, 0.1563, 0.5619], ["O", 0.0246, 0.3297, 0.9607], ["O", 0.4642, 0.4802, 0.8322], ["O", 0.6258, 0.1196, 0.4357], ["Zr", 0.8882, 0.8203, 0.8411], ["O", 0.3817, 0.3944, 0.5374], ["Si", 0.347, 0.4067, 0.491], ["Si", 0.2159, 0.4677, 0.6514], ["O", 0.8506, 0.0805, 0.7637], ["O", 0.2084, 0.3153, 0.7473], ["Zr", 0.321, 0.1732, 0.8629], ["O", 0.9252, 0.6848, 0.659], ["Si", 0.5418, 0.2322, 0.6616], ["O", 0.0719, 0.716, 0.8442], ["O", 0.53, 0.2575, 0.6136], ["O", 0.3449, 0.9285, 0.5361], ["Zr", 0.4343, 0.8241, 0.502], ["Zr", 0.267, 0.6805, 0.7326], ["Si", 0.2701, 0.9488, 0.8953], ["O", 0.6292, 0.6075, 0.898], ["O", 0.4808, 0.3435, 0.6855], ["O", 0.6924, 0.9024, 0.7618], ["O", 0.9865, 0.913, 0.4633], ["O", 0.9199, 0.8808, 0.8965], ["O", 0.3074, 0.5141, 0.7755], ["O", 0.4375, 0.3069, 0.976], ["O", 0.4576, 0.4698, 0.469], ["O", 0.0681, 0.0669, 0.726], ["O", 0.2233, 0.5658, 0.6156], ["Si", 0.9946, 0.4636, 0.9484], ["Zr", 0.2249, 0.9618, 0.7934], ["O", 0.2902, 0.247, 0.9155], ["O", 0.9828, 0.8749, 0.6959], ["Zr", 0.6638, 0.4, 0.7044], ["O", 0.7968, 0.9688, 0.8287], ["O", 0.0655, 0.6251, 0.463], ["O", 0.3258, 0.7303, 0.6794], ["O", 0.0016, 0.8713, 0.6163], ["Si", 0.4595, 0.7519, 0.6639], ["O", 0.1724, 0.953, 0.6609], ["O", 0.1389, 0.6374, 0.5425], ["O", 0.5407, 0.523, 0.589], ["O", 0.2866, 0.5058, 0.6933], ["O", 0.659, 0.6112, 0.9793], ["O", 0.492, 0.8866, 0.6743], ["O", 0.3751, 0.0819, 0.8018], ["O", 0.2003, 0.8816, 0.7358], ["O", 0.4818, 0.7333, 0.6161], ["O", 0.2659, 0.8081, 0.883], ["O", 0.5067, 0.7455, 0.9475], ["Si", 0.4967, 0.1648, 0.7956], ["O", 0.8978, 0.2337, 0.5405], ["O", 0.9359, 0.7715, 0.9652], ["O", 0.274, 0.3517, 0.6313], ["O", 0.7456, 0.341, 0.7573], ["O", 0.6184, 0.015, 0.6236], ["O", 0.3557, 0.655, 0.5579], ["Si", 0.8557, 0.1069, 0.5482], ["Si", 0.1393, 0.9038, 0.6158], ["Zr", 0.9807, 0.5617, 0.6964], ["O", 0.0379, 0.2076, 0.7874], ["O", 0.5401, 0.947, 0.4825], ["O", 0.5545, 0.7142, 0.5368], ["O", 0.6034, 0.6527, 0.4469], ["O", 0.8203, 0.5175, 0.7222], ["O", 0.049, 0.9791, 0.7967], ["Si", 0.371, 0.3475, 0.9357], ["O", 0.8449, 0.0187, 0.5112], ["Si", 0.4902, 0.6516, 0.5763], ["O", 0.9824, 0.3949, 0.7455], ["O", 0.8778, 0.7683, 0.7806], ["O", 0.8657, 0.641, 0.8659]]}, "structure_after_r2scan": {"lattice_angstrom": [[11.361, 0.0, 0.0], [0.0, 11.361, 0.0], [0.0, 0.0, 33.07]], "sites_fractional": [["Ge", 0.0278, 0.0246, 0.4256], ["Ge", 0.2304, 0.2283, 0.428], ["Ge", 0.9965, 0.505, 0.4358], ["Ge", 0.2711, 0.7724, 0.4233], ["Ge", 0.5228, 0.0068, 0.4313], ["Ge", 0.7176, 0.2431, 0.4293], ["Ge", 0.5199, 0.5325, 0.4269], ["Ge", 0.7218, 0.7425, 0.4281], ["Ge", 0.1214, 0.3809, 0.3902], ["Ge", 0.3774, 0.1199, 0.3897], ["Ge", 0.1257, 0.8806, 0.3836], ["Ge", 0.3721, 0.6243, 0.384], ["Ge", 0.6218, 0.3833, 0.3853], ["Ge", 0.8739, 0.1369, 0.3903], ["Ge", 0.6246, 0.8807, 0.3838], ["Ge", 0.8684, 0.6219, 0.3911], ["Ge", 0.0006, 0.2546, 0.3449], ["Ge", 0.2563, 0.002, 0.3427], ["Ge", 0.9958, 0.7466, 0.3453], ["Ge", 0.247, 0.4961, 0.3436], ["Ge", 0.4958, 0.2501, 0.3446], ["Ge", 0.756, 0.0053, 0.3443], ["Ge", 0.5, 0.7516, 0.3426], ["Ge", 0.7518, 0.502, 0.3433], ["Ge", 0.125, 0.125, 0.3006], ["Ge", 0.375, 0.375, 0.3006], ["Ge", 0.125, 0.625, 0.3006], ["Ge", 0.375, 0.875, 0.3006], ["Ge", 0.625, 0.125, 0.3006], ["Ge", 0.875, 0.375, 0.3006], ["Ge", 0.625, 0.625, 0.3006], ["Ge", 0.875, 0.875, 0.3006], ["Ge", 0.0, 0.0, 0.2577], ["Ge", 0.25, 0.25, 0.2577], ["Ge", 0.0, 0.5, 0.2577], ["Ge", 0.25, 0.75, 0.2577], ["Ge", 0.5, 0.0, 0.2577], ["Ge", 0.75, 0.25, 0.2577], ["Ge", 0.5, 0.5, 0.2577], ["Ge", 0.75, 0.75, 0.2577], ["Ge", 0.125, 0.375, 0.2147], ["Ge", 0.375, 0.125, 0.2147], ["Ge", 0.125, 0.875, 0.2147], ["Ge", 0.375, 0.625, 0.2147], ["Ge", 0.625, 0.375, 0.2147], ["Ge", 0.875, 0.125, 0.2147], ["Ge", 0.625, 0.875, 0.2147], ["Ge", 0.875, 0.625, 0.2147], ["Ge", 0.0, 0.25, 0.1718], ["Ge", 0.25, 0.0, 0.1718], ["Ge", 0.0, 0.75, 0.1718], ["Ge", 0.25, 0.5, 0.1718], ["Ge", 0.5, 0.25, 0.1718], ["Ge", 0.75, 0.0, 0.1718], ["Ge", 0.5, 0.75, 0.1718], ["Ge", 0.75, 0.5, 0.1718], ["Ge", 0.125, 0.125, 0.1288], ["Ge", 0.375, 0.375, 0.1288], ["Ge", 0.125, 0.625, 0.1288], ["Ge", 0.375, 0.875, 0.1288], ["Ge", 0.625, 0.125, 0.1288], ["Ge", 0.875, 0.375, 0.1288], ["Ge", 0.625, 0.625, 0.1288], ["Ge", 0.875, 0.875, 0.1288], ["Ge", 0.001, 0.9949, 0.0833], ["Ge", 0.2606, 0.2429, 0.0866], ["Ge", 0.0015, 0.4975, 0.0867], ["Ge", 0.2526, 0.7478, 0.085], ["Ge", 0.4979, 0.9983, 0.0857], ["Ge", 0.7569, 0.2485, 0.087], ["Ge", 0.5006, 0.4993, 0.0824], ["Ge", 0.7468, 0.7533, 0.0857], ["Ge", 0.1339, 0.3692, 0.0472], ["Ge", 0.3639, 0.1065, 0.0403], ["Ge", 0.1303, 0.8662, 0.0393], ["Ge", 0.3713, 0.6295, 0.0371], ["Ge", 0.6327, 0.3645, 0.0431], ["Ge", 0.8805, 0.1304, 0.0415], ["Ge", 0.6202, 0.8748, 0.0415], ["Ge", 0.8686, 0.6195, 0.0458], ["Ge", 0.0397, 0.2328, 0.0018], ["Ge", 0.233, 0.9907, 0.9893], ["Ge", 0.014, 0.7106, 0.0022], ["Ge", 0.2301, 0.4995, 0.9978], ["Ge", 0.5224, 0.2147, 0.0068], ["Ge", 0.7319, 0.0231, 0.0036], ["Ge", 0.4657, 0.7888, 0.9971], ["Ge", 0.7524, 0.4983, 0.0006], ["O", 0.649, 0.2439, 0.6757], ["O", 0.0943, 0.4329, 0.8057], ["O", 0.5524, 0.6872, 0.6927], ["O", 0.233, 0.4974, 0.4795], ["Si", 0.9785, 0.0813, 0.7688], ["Si", 0.1721, 0.6212, 0.491], ["O", 0.0746, 0.6426, 0.7261], ["O", 0.1821, 0.7734, 0.6032], ["O", 0.8021, 0.0747, 0.59], ["O", 0.7777, 0.5711, 0.508], ["O", 0.4471, 0.2621, 0.7589], ["Zr", 0.7529, 0.7177, 0.5403], ["O", 0.2477, 0.7994, 0.807], ["Si", 0.8816, 0.8903, 0.4942], ["O", 0.4773, 0.2419, 0.8379], ["O", 0.7324, 0.4058, 0.5708], ["Si", 0.8509, 0.846, 0.9406], ["O", 0.7087, 0.872, 0.5707], ["O", 0.0797, 0.5603, 0.9759], ["Si", 0.833, 0.4326, 0.761], ["O", 0.3806, 0.018, 0.8899], ["O", 0.1963, 0.9617, 0.937], ["O", 0.746, 0.7527, 0.948], ["O", 0.371, 0.9023, 0.9836], ["O", 0.6413, 0.6657, 0.7661], ["O", 0.7654, 0.8231, 0.4736], ["Si", 0.4955, 0.3894, 0.8506], ["O", 0.6909, 0.7727, 0.8288], ["Si", 0.5246, 0.6402, 0.7383], ["Si", 0.0963, 0.937, 0.7047], ["Si", 0.1996, 0.7281, 0.8463], ["Si", 0.7193, 0.9623, 0.6064], ["O", 0.7433, 0.6295, 0.5911], ["O", 0.719, 0.3109, 0.4768], ["O", 0.6078, 0.1083, 0.7877], ["Zr", 0.7013, 0.594, 0.8424], ["O", 0.2535, 0.3206, 0.834], ["O", 0.155, 0.993, 0.5823], ["Zr", 0.3482, 0.3836, 0.7302], ["O", 0.7762, 0.9088, 0.6479], ["Si", 0.7253, 0.026, 0.7827], ["Si", 0.7148, 0.7832, 0.7797], ["O", 0.3891, 0.8624, 0.4392], ["O", 0.1945, 0.0079, 0.8542], ["O", 0.5126, 0.4977, 0.7355], ["O", 0.628, 0.1228, 0.9817], ["O", 0.4647, 0.3948, 0.8983], ["O", 0.1381, 0.1246, 0.9868], ["O", 0.8509, 0.4931, 0.8056], ["O", 0.0528, 0.4751, 0.6564], ["O", 0.208, 0.5819, 0.8445], ["O", 0.8182, 0.9673, 0.9635], ["O", 0.911, 0.8008, 0.5297], ["Si", 0.0742, 0.3322, 0.7696], ["Zr", 0.8133, 0.4017, 0.5153], ["O", 0.9541, 0.4174, 0.476], ["Si", 0.2216, 0.6586, 0.5785], ["Zr", 0.3477, 0.3045, 0.5857], ["Si", 0.2597, 0.4603, 0.8174], ["O", 0.2893, 0.452, 0.9511], ["O", 0.0136, 0.4884, 0.9001], ["O", 0.684, 0.4751, 0.6483], ["Si", 0.6324, 0.67, 0.9405], ["Si", 0.2921, 0.0169, 0.5697], ["Si", 0.6782, 0.5041, 0.6003], ["O", 0.6249, 0.4325, 0.8394], ["Si", 0.4715, 0.0029, 0.6416], ["O", 0.444, 0.122, 0.6669], ["O", 0.1303, 0.1221, 0.4492], ["O", 0.8564, 0.4836, 0.9598], ["O", 0.3704, 0.9793, 0.6086], ["O", 0.2644, 0.7274, 0.4781], ["Si", 0.8985, 0.8413, 0.6562], ["Zr", 0.9993, 0.5532, 0.8451], ["O", 0.4079, 0.7012, 0.7549], ["O", 0.3124, 0.284, 0.4696], ["O", 0.3049, 0.1551, 0.5611], ["O", 0.0287, 0.3288, 0.9583], ["O", 0.4041, 0.4744, 0.8275], ["O", 0.6308, 0.1196, 0.4378], ["Zr", 0.8873, 0.8419, 0.8368], ["O", 0.355, 0.4023, 0.5374], ["Si", 0.3431, 0.4107, 0.4892], ["Si", 0.1923, 0.4658, 0.6478], ["O", 0.8397, 0.0814, 0.7574], ["O", 0.1894, 0.3069, 0.743], ["Zr", 0.3091, 0.1666, 0.8619], ["O", 0.8913, 0.7014, 0.6615], ["Si", 0.5185, 0.2404, 0.6569], ["O", 0.0556, 0.7335, 0.843], ["O", 0.5015, 0.2693, 0.6092], ["O", 0.3291, 0.932, 0.5328], ["Zr", 0.4295, 0.8304, 0.5006], ["Zr", 0.2503, 0.6702, 0.7275], ["Si", 0.2635, 0.9398, 0.8949], ["O", 0.6326, 0.6163, 0.8956], ["O", 0.4611, 0.3513, 0.6818], ["O", 0.674, 0.907, 0.7599], ["O", 0.9852, 0.9188, 0.4627], ["O", 0.8789, 0.8756, 0.8944], ["O", 0.2749, 0.509, 0.7695], ["O", 0.4605, 0.3072, 0.97], ["O", 0.4629, 0.4685, 0.4715], ["O", 0.0755, 0.0591, 0.7313], ["O", 0.2258, 0.5504, 0.6095], ["Si", 0.9926, 0.4625, 0.9477], ["Zr", 0.2091, 0.9614, 0.7922], ["O", 0.3011, 0.2431, 0.9145], ["O", 0.9645, 0.8888, 0.6972], ["Zr", 0.6456, 0.4027, 0.7019], ["O", 0.7886, 0.9856, 0.8239], ["O", 0.0643, 0.6325, 0.4594], ["O", 0.325, 0.7233, 0.6766], ["O", 0.9808, 0.8762, 0.6177], ["Si", 0.4587, 0.7588, 0.6648], ["O", 0.1595, 0.9442, 0.6609], ["O", 0.1412, 0.6329, 0.5387], ["O", 0.5375, 0.5329, 0.5868], ["O", 0.2617, 0.5044, 0.6897], ["O", 0.6349, 0.5692, 0.9757], ["O", 0.4759, 0.8974, 0.6738], ["O", 0.3616, 0.0806, 0.7996], ["O", 0.1859, 0.8665, 0.7355], ["O", 0.4907, 0.7399, 0.6176], ["O", 0.2547, 0.797, 0.8846], ["O", 0.5126, 0.7433, 0.9484], ["Si", 0.4796, 0.1683, 0.7927], ["O", 0.8934, 0.2394, 0.5389], ["O", 0.9699, 0.7834, 0.9583], ["O", 0.2402, 0.3393, 0.6324], ["O", 0.7289, 0.3408, 0.7539], ["O", 0.5957, 0.0219, 0.6191], ["O", 0.3536, 0.6721, 0.5595], ["Si", 0.847, 0.1144, 0.547], ["Si", 0.1205, 0.8962, 0.6158], ["Zr", 0.9543, 0.5712, 0.6934], ["O", 0.0212, 0.2076, 0.7873], ["O", 0.5337, 0.9541, 0.4825], ["O", 0.5523, 0.7254, 0.5368], ["O", 0.5996, 0.6571, 0.447], ["O", 0.8015, 0.5231, 0.7231], ["O", 0.0249, 0.9742, 0.799], ["Si", 0.3775, 0.349, 0.9339], ["O", 0.8419, 0.0217, 0.5114], ["Si", 0.4895, 0.6634, 0.5763], ["O", 0.9651, 0.3919, 0.7439], ["O", 0.8558, 0.7694, 0.7795], ["O", 0.8602, 0.6486, 0.8605]]}, "definitions": "The barrier for holes is the channel's valence edge less the insulator's, and that for electrons is the insulator's conduction edge less the channel's. By our own rule, the glass's valence edge passes over one filled level for every 20 anions, which in oxides usually puts it 0.2 to 0.7 eV under the highest, and with nitrogen can put it further. Its conduction edge passes over up to as many empty levels that are spread over fewer than ten atoms.", "run_times": ["r²SCAN and HSE06 on the channel's crystal in our DFT code (8 atoms): 44 s on 16 vCPUs (Intel Xeon).", "melt, quench and vibrations of the glass with PET-MAD, 6 runs (111 atoms): 1,100 to 2,789 s each on 4 vCPUs (AMD EPYC, Intel Xeon).", "r²SCAN relaxation of the glass in our DFT code, 6 runs (111 atoms): 137 to 367 s each on 16 vCPUs (AMD EPYC, Intel Xeon).", "levels of the glass in our DFT code, once with HSE06 and twice with dielectric-dependent PBE0, 6 runs (111 atoms): 236 to 490 s each on 16 vCPUs (AMD EPYC, Intel Xeon).", "melt and quench of the insulator on the channel with PET-MAD, 10 runs (236 atoms): 626 to 1,889 s each on 16 vCPUs (AMD EPYC, Intel Xeon).", "r²SCAN relaxation of the stack in our DFT code, 10 runs (236 atoms): 250 to 776 s each on 16 vCPUs (AMD EPYC, Intel Xeon)."]}